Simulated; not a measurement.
{"material": "amorphous In₃₃Ga₂₆Sn₂₂Zn₁₉ oxide", "nominal_atomic_percent": {"Ga": 10.34, "In": 13.12, "O": 60.24, "Sn": 8.75, "Zn": 7.55}, "how_its_cells_were_made": "The learned potential PET-MAD-S 1.6 cooled 6 melts of about 102 atoms (starting temperature 3500 to 4100 K) at 78 to 270 K/ps, with its pressure corrected to DFT's, to 45% of their starting temperature, and then to 300 K in a few ps. VASP, in r²SCAN+rVV10 without spin, then relaxed each glass's atoms and volume at 0 K. Springs kept the hot anions from pairing. So fast a quench leaves more disorder than a real glass has, and the composition may really crystallise or unmix.", "cell": "Number 1 of 6. One cell's values scatter about the glass's.", "atoms_in_the_cell": {"Ga": 11, "In": 13, "O": 62, "Sn": 9, "Zn": 8}, "structure": {"method": "A learned potential's quench, last relaxed in r²SCAN+rVV10 by our DFT code.", "cubic_cell_side_angstrom": 10.904, "positions_angstrom": {"Ga": [[3.23, 1.19, 9.93], [1.14, 6.67, 6.0], [4.15, 1.06, 4.6], [5.37, 9.74, 6.18], [6.39, 6.96, 4.1], [3.9, 7.47, 6.19], [8.64, 7.27, 9.23], [0.21, 8.37, 8.28], [0.51, 0.32, 8.75], [1.26, 8.7, 0.54], [4.19, 5.0, 2.43]], "In": [[4.71, 4.44, 5.33], [9.59, 8.0, 5.07], [1.42, 0.01, 5.57], [6.17, 2.44, 2.63], [9.27, 4.71, 4.23], [0.11, 5.33, 8.26], [2.92, 5.9, 10.58], [5.75, 9.92, 9.6], [5.78, 3.68, 10.51], [5.4, 2.26, 7.41], [1.12, 3.13, 10.83], [1.66, 3.3, 5.13], [8.88, 7.45, 1.97]], "O": [[7.05, 5.38, 0.17], [0.62, 1.8, 6.19], [7.39, 0.61, 2.7], [2.45, 7.86, 10.41], [1.79, 7.36, 7.77], [10.39, 8.68, 1.18], [0.83, 10.03, 7.38], [3.49, 3.16, 6.52], [7.1, 2.91, 8.82], [1.59, 1.7, 9.17], [1.3, 4.89, 6.56], [9.82, 0.34, 1.03], [1.84, 4.77, 1.11], [5.9, 9.4, 0.71], [4.72, 2.1, 9.4], [4.03, 8.94, 7.22], [8.01, 1.23, 6.25], [7.71, 10.85, 9.74], [1.65, 7.41, 2.18], [1.71, 10.09, 1.92], [8.15, 3.22, 3.25], [3.24, 10.14, 4.8], [4.4, 6.29, 1.13], [7.49, 6.31, 8.14], [2.53, 7.36, 4.99], [4.79, 0.65, 6.31], [0.04, 6.44, 4.37], [9.81, 5.63, 1.95], [6.3, 4.03, 6.64], [2.6, 1.86, 0.63], [4.46, 4.97, 9.41], [7.44, 2.47, 0.69], [4.85, 3.54, 1.5], [9.91, 0.91, 3.65], [3.73, 10.38, 9.67], [10.45, 6.93, 9.49], [5.6, 7.82, 5.49], [9.38, 4.39, 9.16], [10.07, 3.07, 0.61], [2.39, 1.57, 4.09], [4.37, 8.49, 2.9], [10.39, 7.22, 6.81], [1.71, 4.56, 9.36], [4.2, 5.84, 6.9], [6.82, 7.7, 2.43], [6.53, 9.87, 7.62], [4.64, 0.64, 2.71], [2.83, 4.81, 3.71], [8.18, 6.52, 4.46], [0.22, 3.85, 3.65], [9.22, 8.97, 8.59], [8.95, 9.19, 3.35], [5.42, 7.77, 9.59], [0.5, 9.72, 9.9], [5.19, 2.6, 4.42], [5.54, 5.4, 3.7], [9.71, 1.09, 8.44], [9.03, 9.81, 5.94], [8.06, 7.88, 10.89], [9.32, 4.08, 6.32], [6.36, 10.1, 4.56], [0.62, 9.4, 4.27]], "Sn": [[9.04, 1.95, 1.96], [5.76, 9.87, 2.6], [8.36, 10.58, 7.72], [6.08, 7.24, 0.51], [8.18, 0.09, 4.53], [2.52, 8.72, 3.47], [7.93, 4.39, 7.73], [0.98, 5.54, 2.74], [10.6, 10.18, 2.59]], "Zn": [[9.27, 9.78, 10.61], [8.9, 4.68, 0.3], [2.98, 8.76, 8.79], [5.49, 6.31, 8.33], [3.05, 4.44, 7.91], [2.72, 0.98, 2.24], [8.31, 1.82, 9.91], [9.74, 2.17, 6.56]]}}, "density": {"method": "The volume that VASP's r²SCAN+rVV10 gave after the learned potential's quench.", "known_error": "It was 4% from the measured density (root mean square) in 45 oxide glasses and dense films.", "g_per_cm3": 6.2}, "thermal_conductivity": {"method": "Calculated by the harmonic theory of Allen and Feldman, in r²SCAN+rVV10 without spin, by our plane-wave PAW DFT code. That relaxed the cell's atoms again at its volume, to 0.003 eV/Å, and found its force constants by perturbation theory, at 500 eV and Γ. They were interpolated to 4×4×4 wavevectors, with the long-ranged forces of the Born charges. A mode's diffusivity sums its couplings to the others by the heat flux, and we gave that sum's delta function a Gaussian's standard deviation of 0.99 meV, which is four spacings of the lower half of the modes. The modes have Bose–Einstein statistics, and the structure is frozen at every temperature. Anharmonicity, the long free paths of sound waves, any electrons' heat and a film's interfaces are left out.", "known_error": "It usually reads low, and it failed its check on films. For about 55 bulk oxide glasses at room temperature, it gave a median 0.8 of the measured value, and 0.65 to 1.1 for eight in ten. About a quarter of those were measured as diffusivities, which we multiplied by our own heat capacities. For 19 oxide and nitride films the median was 0.8 too, but that range was 0.5 to 1.6, and it predicted the changes between one laboratory's films no better than assuming none. In–Zn and In–Ga–Zn oxides read 0.45 to 0.75, and no oxide of Hf or Zr could be checked. Other temperatures are nearly unchecked, and the cold values can be much lower still, as Si₃N₄'s was at 100 K.", "at_300_k_w_per_m_k": 0.799, "along_x_y_and_z_at_300_k_w_per_m_k": [0.794, 0.749, 0.856], "by_temperature_w_per_m_k": {"100 K": 0.457, "150 K": 0.597, "200 K": 0.691, "250 K": 0.755, "300 K": 0.799, "400 K": 0.853, "500 K": 0.882, "600 K": 0.9}}, "dielectric_response": {"method": "Perturbation theory in r²SCAN+rVV10 by our DFT code, on a shifted 2×2×2 mesh, with the ions' part from the harmonic modes at Γ. One soft mode can dominate that part in a cell.", "known_error": "These weren't themselves checked against measurements. In 356 oxide cells both constants were a median 2% above those of a method in VASP, whose static constant erred by about 25% against measured oxides. That one was 1.6 to 1.8 times too high for five of nine films with much La or Zr, and only 0.4 to 0.6 of the four highest measured constants, those of Nb₂O₅, SrTa₂O₆, LaLuO₃ and a bismuth borate.", "electronic_dielectric_constant": 4.14, "static_dielectric_constant": 16.3, "mean_born_charges_e": {"Ga": 2.96, "In": 3.28, "O": -2.07, "Sn": 3.93, "Zn": 2.22}}, "notes_on_the_results": {"remarks": ["1 of the 6 melts showed Bragg peaks at first, and ended amorphous only when cooled again, faster."]}, "run_times": ["r²SCAN+rVV10 relaxation, perturbation theory with a field and Allen–Feldman sums in our DFT code (103 atoms): 666 s on 16 vCPUs (AMD EPYC)."]}